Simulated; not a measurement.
{"formula": "Ba6Te3SeS2", "space_group": "C2/m", "property": "point defect", "of": {"defect": "F on S's site"}, "method": {"name": "HSE06 supercell at one k-point, with the atoms held where r²SCAN+rVV10 left them after a search in PBEsol, and corrected for its size", "program": "VASP 6.6.1, with our DFT code for the band gap and the permittivities, and pydefect 0.10.1 for the correction"}, "notes": ["Charges from +1 to −1 were calculated, in a supercell of 48 atoms whose images lie 12.6 Å apart. There, at one mean-value k-point, away from Γ, VASP relaxed ten defect structures with PBEsol, and then, with r²SCAN+rVV10, the best at each charge that the defect held. A relaxation stops, often at its first step in the second functional, once it is predicted to gain under 4 meV more in the first or 8 meV in the second, and that gain is counted. One that runs out of steps may have up to 50 meV left. The size correction (after Kumagai and Oba) uses a static permittivity of 12.1 to 12.3 by axis.", "Only the nearest neighbours are listed, so longer bonds may be left out.", "A shallow level's depth isn't the hybrid's own, since the model takes its mass and permittivity from the study in r²SCAN.", "The remaining notes are on the crystal's structure and ground state.", "The gap in r²SCAN+rVV10 is typically 20 to 30% too narrow, by our tests.", "With spin–orbit coupling a gap in r²SCAN+rVV10 is usually too narrow, so it needn't be nearer the real one than the gap without."], "caution": "Some of these results are doubtful; see the notes after them.", "values": {"host_band_gap_eV": 2.35, "stable_charges": [1, 0], "transition_levels": [{"charges": "+1/0", "above_valence_band_eV": 2.31, "below_conduction_band_eV": 0.04, "kind": "shallow donor"}]}, "structure": {"cell": {"a": 8.233, "b": 14.259, "c": 8.277, "beta": 109.37}, "sites": [["Ba", "4i", 0.2376, 0, 0.729], ["Ba", "8j", 0.246, 0.3306, 0.73], ["Te", "2a", 0, 0, 0], ["Te", "4g", 0, 0.3351, 0], ["Se", "2d", 0, 0.5, 0.5], ["S", "4h", 0, 0.167, 0.5]], "relaxed_in": "r²SCAN+rVV10", "starting_structure": "a calculated one from the Alexandria database"}, "ground_state": {"method": "r²SCAN+rVV10", "program": "our DFT code", "energy_above_hull_meV_per_atom": 26, "magnetic_order": "none"}, "notes_on_the_results": {"notes": ["VASP then ran HSE06 on two of the defect's structures and on the perfect cell, with the atoms held. Those are the states that were stable in r²SCAN or might become so, and the hybrid hasn't tested any other charge. The valence-band top is the perfect cell's highest level, moved by r²SCAN's step from its k-point to the true top, and the gap of 2.3 eV is HSE06's by our DFT code. These values leave out spin–orbit coupling, which narrows the ground state's gap by 0.23 eV.", "As the Fermi level rises through the gap, the defect's charge goes from +1 to 0. (+1/0) is shallow: no deeper state of its electron was found, and a hydrogen-like model with a calculated band mass of 0.39 free-electron masses binds it by roughly 0.036 eV. No negative state was found to be stable in the gap.", "Counting from the valence-band top, the study from r²SCAN+rVV10's energies, in the same gap, has (+1/0) shallow, about 0.036 eV from the conduction-band bottom by a hydrogen-like model.", "At a charge of +1, it has 3 Ba at 2.68 to 2.74 Å, where S had 6 Ba at 3.26 Å (of which 3 Ba are now 4.12 to 4.22 Å away), and lies 1.0 Å off the site.", "In HSE06 some of the charge is in a band at a charge of 0, so that state is left out.", "At a charge of −1 the extra electrons spread widely from each of the search's usual starting structures that settled in PBEsol, whose conduction band lies too low. So three distorted starting structures were relaxed again at a k-point where that band lies 0.33 eV higher. None gave a settled structure with those electrons localised in the gap. A DX centre isn't ruled out.", "These further numbers aren't settled. A state at a charge of 0 isn't counted, since some of the charge is in a band. If it is counted, then by HSE06's own states, at +1 and 0, (+1/0) lies 0.04 eV inside the conduction band. The energy of so spread an electron depends on the cell. At its one k-point, the perfect crystal's lowest empty level lies 0.25 eV above the conduction-band bottom, and the electron gains up to 0.07 eV by exchange with itself."], "on_the_method": {"known_error": "Twenty donors' levels were 0.13 eV from measured ones on average, but the eight deeper than 0.1 eV were 0.3 off and the worst 1.2."}}, "run_times": {"this_property": ["Our DFT code, r²SCAN single point, 2 runs (12 atoms): 15 s (3×3×3 k-mesh) and 36 s (100 k-points) on 4 vCPUs (AMD EPYC).", "Our DFT code, r²SCAN single point with band energies, 3 runs (12 atoms, 3×3×3 k-mesh): from 11 s (bands at 47 k-points) to 21 s (bands at 75 k-points) on 16 vCPUs (AMD EPYC), summing to 43 s.", "Our DFT code, HSE06 single point with band energies (12 atoms, 3×3×3 k-mesh, bands at 3 k-points): 3.8 min on 16 vCPUs (Intel Xeon).", "Our DFT code, r²SCAN single point with band energies (12 atoms, 36 k-points, bands at 4 k-points): 29 s on 4 vCPUs (Intel Xeon).", "Our DFT code, r²SCAN DFPT Γ-point phonons, permittivity and Born charges with their ground state (12 atoms, 32 k-points, further k-points of its own for the field's response): 98 s on 16 vCPUs (Intel Xeon).", "pydefect, finite-size charge corrections, 9 runs: 2 to 3 s each on 4 vCPUs, summing to 26 s.", "Its runs, timed or not, include those on the perfect crystal, and the semilocal search for the defect's structures."]}}